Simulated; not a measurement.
{"defect": "C in place of O", "place": "1.2 Å from the electrode's outer plane at interface 1", "stack": "amorphous Al₂O₃ between W(110) electrodes with 6.2 more O per nm²", "series": ["C in place of O, in a stack of amorphous Al₂O₃ between W(110) electrodes with 6.2 more O per nm², by its depth", "Impurities in place of O at interface 1, in a stack of amorphous Al₂O₃ between W(110) electrodes with 6.2 more O per nm², by the element", "C in place of O at the interface, for amorphous Al₂O₃ between electrodes, by the electrode"], "model": "The clean cell has 259 atoms and an area of 114 Å², with sides of 10.4 and 11.0 Å. It repeats the electrode and the oxide with no vacuum, so it's a shorted capacitor with two interfaces, whose outer planes of metal are 19.1 Å apart. The electrode is 5 atomic planes of bcc W(110). It has r²SCAN's lattice. The oxide has 7 O atoms beyond its formula for each interface. So thin a glass lies partly in layers along the electrodes. The learned potential PET-MAD melted the oxide and cooled it over 19 ps to its bulk's density, with springs that kept the electrode whole and the layers from mixing. r²SCAN took the lowest of 3 such stacks, tried 14 local disturbances on it (none of the last round lowered it by over 0.06 eV), and relaxed its atoms and period. It is one model, and a real interface has many structures. A barrier comes from a straight line through the oxide's inner potentials, extended towards the metal, though in a glass they can bend. ", "method": "Plane-wave PAW DFT, with waves that fade out about a cutoff of 510 eV and end at 561, a shifted 2×2×1 k-mesh and 0.2 eV of Gaussian smearing, extrapolated to none. The meta-GGA r²SCAN relaxed all the atoms. The screened hybrid HSE06, the meta-GGA LAK and the GGA PBEsol are single points on its structures. Each functional's last run had a search for lower electronic states, and a free spin unless a note says otherwise. A hybrid gives the oxide the widest gap of these, and is the least suited to the metal. The learned potential PET-MAD relaxed 15 starts at this site. r²SCAN relaxed 3 of the resulting forms. Before r²SCAN's lowest form was chosen, another learned potential relaxed 64 distortions of the best so far, and r²SCAN relaxed 3 of the new forms that it gave. The lattice is the clean stack's. Every formation energy includes r²SCAN's step to a 4×4×1 mesh, which is +0.01 eV. The oxide's band edges are its bulk's in the same functional, lined up by the potential at its inner atoms. A glass's lie in the tails of its bands. The cell is neutral, so any charge on the defect comes from the electrodes, whose Fermi level sets it. Every value is for this cell's 8.8 × 10¹³ defects per cm², with no correction to a lone defect. Inside the oxide that density favours smaller charges, lowers a positive defect's levels and raises a negative one's. No value has vibrations or temperature.", "known_errors": "Against 10 measured barriers for electrons, in stacks with stoichiometric interfaces, HSE06 was 1.34 eV off on average (42% of their size), mostly too low. That failed our check, as it did no better between like cases than predicting no change. Against 8 measured barriers for electrons, in stacks with oxidised interfaces, HSE06 was 0.80 eV off on average (25% of their size), mostly too low. That failed our check, as it did no better between like cases than predicting no change. A defect's shift of the barrier had the measured sign in 9 of 9 cases in HSE06, as a median over sites, though 7 of those medians were under 0.1 eV. No formation energy or size of a shift was checked. Where this model's barriers differ from a real gate's, a defect inside the oxide can take another charge there, and its energy differs by about its charge times that. In r²SCAN, doubling the cell's area (at one k-point) lowered the formation energies of charged defects inside the oxide by 0.07 to 0.21 eV in HfO₂ (four cases, averaging 3.5% of their mean size) and by 0.4 to 0.5 eV in SiO₂ (three, 23%). It moved two in amorphous Al₂O₃ by −0.1 and +0.7 eV, the second of which had rebuilt the small cell's glass, and two at an interface by up to 0.06 eV. A harder search, from other random starts, agreed within 0.02 eV in 22 of 23 sampled cases, and lowered one O vacancy in a glass by 1.4 eV (23%). Both used only PET-MAD. Further starts from another learned potential lowered 5 of 50 cases by over 0.1 eV, by a median of 0.4 eV (19%) and up to 4.8, and the method says whether this case had those. No search annealed, so a lower form can still be missed, above all in a glass.", "notes": ["In HSE06, LAK and r²SCAN the program warned that some Bader basins are unstable, as they can be in a metal, so those atoms' charges are less sure."], "conventions": "A formation energy exchanges atoms with graphite and O₂ molecules. A solid element has its r²SCAN structure and no spin. Edges and peaks count from the Fermi level, and the near atoms' places from the defect, with z rising through the oxide from interface 1 to 2. The barrier runs from the Fermi level to the oxide's conduction edge. The bands' shift fades towards a far electrode because the two are shorted. The barrier's shift follows that of the bands back to the nearer interface, and a positive one raises the electrode's effective work function. A peak is one in the density of Kohn–Sham states on the oxide's atoms near the defect, between −5 and +2.8 eV, and isn't a charge transition level. An orbital of both spins that lay wholly on those atoms would count as two states.", "the_site_in_the_clean_stack_in_r²SCAN": [{"atom": "O244", "bonds_angstrom": ["Al 1.79", "W 2.12", "W 2.12", "W 2.22"], "bader_charge": -1.43}], "formation_energy_eV": {"HSE06": 4.14, "LAK": 4.47, "r²SCAN": 4.35, "PBEsol": 4.19}, "electron_barrier_of_the_clean_interface_eV": {"HSE06": 1.41, "LAK": 1.11, "r²SCAN": 1.11, "PBEsol": 0.68}, "shift_of_that_barrier_eV": {"HSE06": 0.22, "LAK": 0.22, "r²SCAN": 0.21, "PBEsol": 0.2}, "agreement_of_the_functionals": {"formation_energy": "the same sign in all, with a spread of 0.33 eV, or 8% of its mean size", "shift_of_the_barrier": "the same sign in all, with a spread of 0.02 eV, or 9% of its mean size"}, "relaxed_structure": {"r²SCAN": {"bonds_angstrom": {"C260": {"Al141": 1.91, "W72": 2.03, "W79": 2.07, "W75": 2.14}}, "largest_move_of_a_host_atom_angstrom": {"within 5 Å": 0.12, "beyond": 0.07}, "near_atoms_angstrom": {"C260": [0.0, 0.0, 0.0], "Al141": [-0.58, 0.14, 1.82], "W72": [-1.47, -0.42, -1.33], "W79": [1.06, -1.17, -1.33], "W75": [0.87, 1.63, -1.08], "O246": [2.19, 1.38, 0.5], "Al91": [2.22, 0.1, 1.77], "O121": [-1.08, -1.47, 2.21], "O251": [-0.25, 2.85, 0.32], "O191": [0.76, 0.85, 2.77], "O99": [-1.69, 1.45, 2.15], "W68": [-1.8, 2.44, -1.19], "O210": [1.8, -1.54, 2.4], "W55": [-0.32, 0.6, -3.44], "W76": [-1.3, -3.05, -1.2], "W74": [3.48, 0.83, -0.98], "Al196": [-0.51, 2.98, 2.21]}}}, "other_minima_without_the_electronic_search": {"r²SCAN": [{"eV_higher": 0.21, "bonded_to": "four W and one Al"}, {"eV_higher": 0.39, "bonded_to": "three W and one Al"}, {"eV_higher": 0.93, "bonded_to": "three W and two Al"}]}, "electrons": {"HSE06": {"oxide_edges_nearest_the_defect_in_the_clean_stack_eV": {"valence": -4.03, "conduction": 1.41}, "those_edges_as_the_layer_of_defects_shifts_them_eV": {"valence": -3.88, "conduction": 1.56}, "peaks_that_it_adds_in_that_gap": "none found", "bader_electrons_gained_by_the_electrode": -0.31, "bader_charges": {"C260": -1.79, "Al141": 2.52, "W72": 0.42, "W79": 0.4, "W75": 0.93}, "their_changes_from_the_clean_stack": {"Al141": -0.04, "W72": 0.12, "W79": 0.13, "W75": 0.08}, "spin_on_the_near_atoms_muB": 0.0, "shift_of_the_oxide's_bands_eV_by_distance_from_that_interface": {"4 Å": 0.16, "7 Å": 0.15, "10 Å": 0.11, "13 Å": 0.07, "15 Å": 0.03}}, "LAK": {"oxide_edges_nearest_the_defect_in_the_clean_stack_eV": {"valence": -3.38, "conduction": 1.11}, "those_edges_as_the_layer_of_defects_shifts_them_eV": {"valence": -3.23, "conduction": 1.25}, "peaks_that_it_adds_in_that_gap": "none found", "bader_electrons_gained_by_the_electrode": -0.39, "bader_charges": {"C260": -1.89, "Al141": 2.55, "W72": 0.46, "W79": 0.44, "W75": 0.97}, "their_changes_from_the_clean_stack": {"Al141": -0.04, "W72": 0.16, "W79": 0.18, "W75": 0.11}, "spin_on_the_near_atoms_muB": 0.0, "shift_of_the_oxide's_bands_eV_by_distance_from_that_interface": {"4 Å": 0.15, "7 Å": 0.15, "10 Å": 0.11, "13 Å": 0.07, "15 Å": 0.03}}, "r²SCAN": {"oxide_edges_nearest_the_defect_in_the_clean_stack_eV": {"valence": -3.26, "conduction": 1.11}, "those_edges_as_the_layer_of_defects_shifts_them_eV": {"valence": -3.12, "conduction": 1.25}, "peaks_that_it_adds_in_that_gap": "none found", "bader_electrons_gained_by_the_electrode": -0.32, "bader_charges": {"C260": -1.79, "Al141": 2.54, "W72": 0.41, "W79": 0.39, "W75": 0.92}, "their_changes_from_the_clean_stack": {"Al141": -0.04, "W72": 0.12, "W79": 0.14, "W75": 0.08}, "spin_on_the_near_atoms_muB": 0.0, "shift_of_the_oxide's_bands_eV_by_distance_from_that_interface": {"4 Å": 0.15, "7 Å": 0.15, "10 Å": 0.11, "13 Å": 0.07, "15 Å": 0.03}}, "PBEsol": {"oxide_edges_nearest_the_defect_in_the_clean_stack_eV": {"valence": -2.94, "conduction": 0.68}, "those_edges_as_the_layer_of_defects_shifts_them_eV": {"valence": -2.8, "conduction": 0.82}, "peaks_that_it_adds_in_that_gap": "none found", "bader_electrons_gained_by_the_electrode": -0.28, "bader_charges": {"C260": -1.69, "Al141": 2.47, "W72": 0.37, "W79": 0.35, "W75": 0.87}, "their_changes_from_the_clean_stack": {"Al141": -0.05, "W72": 0.1, "W79": 0.1, "W75": 0.06}, "spin_on_the_near_atoms_muB": 0.0, "shift_of_the_oxide's_bands_eV_by_distance_from_that_interface": {"4 Å": 0.15, "7 Å": 0.14, "10 Å": 0.1, "13 Å": 0.07, "15 Å": 0.03}}}, "run_times": ["search of the defect's forms with the learned potential PET-MAD (259 atoms): 231 s on 16 vCPUs (Intel Xeon).", "relaxation with r²SCAN, 7 runs (259 atoms): 66 to 747 s each on 16 vCPUs (AMD EPYC, AMD EPYC 9755, Intel Xeon).", "single point with r²SCAN, 2 runs (259 atoms): 133 to 381 s each on 32 vCPUs (AMD EPYC).", "relaxations with a learned potential, and not DFT (259 atoms): 15 s on one shared H100.", "single point with r²SCAN, 2 runs (259 atoms): 15 to 38 s each on one H100.", "single point with HSE06 (259 atoms): 115 s on one H200.", "single point with HSE06 (259 atoms): 148 s on one H100.", "single point with LAK (259 atoms): 511 s on 32 vCPUs (AMD EPYC).", "single point with LAK (259 atoms): 58 s on one H100.", "single point with PBEsol (259 atoms): 203 s on 32 vCPUs (AMD EPYC).", "single point with PBEsol (259 atoms): 27 s on one H100."]}